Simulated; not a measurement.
{"step": "CH* → C* + H*", "face": "NiSi(111)", "about": "Part of a network of reactions for the thermal atomic layer deposition of NiSi on itself. The slab was cut from the crystal at rev-vdW-DF2's lattice (a = 5.156, b = 3.364, c = 5.600 Å), and is 8.2 Å thick, with its lowest 57% of atoms held and Ni and Si outermost. In rev-vdW-DF2 it had the lowest surface energy, by only 1 to 3%, of 39 endings of 9 low-index faces that aren't polar, each in its smallest cell, at chemical potentials midway between those of the film's equilibria with its two neighbouring solids. In rev-vdW-DF2's tests of this slab with Cl, CO and an adatom, a finer k-mesh than the energies' moved an energy of adsorption by up to 0.01 eV (0.8%), a wider cell (where the site was the same) by 0.009 eV (0.7%), and more held layers by 0.03 eV (2.3%), where the percentages are of those energies' mean size.", "method": "Plane-wave PAW DFT in our DFT code. rev-vdW-DF2 made the structures and vibrations, from starts that learned potentials proposed, and r²SCAN+rVV10, optB88-vdW and RPBE are single points on those structures. optB88-vdW is close kin to rev-vdW-DF2, so their agreement shows little, and RPBE has no dispersion, so it binds large fragments too weakly. A star marks what is adsorbed. Each fragment is alone in its cell on a clean face, where a film that grows is crowded and rough. Energies are electronic, with no zero-point energy unless they say so. The slab is Ni42Si48, with its lowest 51 atoms held, in a cell of 1.16 nm² by 22.5 Å, with a dipole correction. Its k-mesh is 2×2 shifted for structures and 3×3 shifted for energies, which are extrapolated from a Gaussian smearing of 0.2 eV. Each energy had a search for lower electronic states. rev-vdW-DF2's also tested for a magnet, and the other methods have spin only where it found one. Wavenumbers are with the slab held still, so by the reduced mass the stretch of a bond to one of its atoms is too low, by up to about half where that atom is much the lighter. Reactants and products are each at their lowest found, and apart, from runs that aren't among those timed here. Atoms count as bonded within 1.22 times the sum of their covalent radii plus 0.1 Å, and hollows of different stacking aren't told apart.", "search": "The learned potential PET-MAD began 18 scans and 40 guesses with the bonds half made, and refined the lowest, which it also tried at 24 other places. Another learned potential climbed from 32 copies of the lowest tops. DFT tried 3 of the lowest paths, and a lower one may exist. Moves between sites and conformers are taken to be faster than the step. One calculator jumped between all these structures, which is the likely cause of any warning on its trajectory's energy.", "known_errors": ["Against 15 barriers of small molecules on Ru, Rh, Ir and NiAl, derived from measurements (three are those of functionals that match molecular beams, one of them RPBE), the mean absolute error was 0.41 eV (46% of the mean size) in rev-vdW-DF2, 0.50 (55%) in r²SCAN+rVV10, 0.35 (39%) in optB88-vdW and 0.16 (18%) in RPBE. On average rev-vdW-DF2 put the 7 from the gas 0.56 eV (77%) too low, the 5 splittings on the surface 0.29 eV (31%) too low and the 3 recombinations 0.28 eV (22%) too high. In rev-vdW-DF2, 29 differences between them of over 0.2 eV (0.87 on average) were 58% off, and 86% had the right sign. So rev-vdW-DF2 missed our pass mark (0.2 eV and 25%, with differences under 50% off and 85% right in sign). RPBE met it. Trends between faces are barely tested. No measured case had a halogen, a precursor or a large ligand, or was on Mo or a silicide.", "A random 162 steps were searched again on PET-MAD alone, about three times as hard and from another seed. In rev-vdW-DF2 its top was over 0.1 eV lower (about 14% of a typical barrier) in 24, and that much higher in 11. Only 10 of the lower ones were converged saddles that lead to the products, and those were at most 0.5 eV lower.", "As a test of the program alone, VASP made r²SCAN+rVV10 single points on the same structures for 1099 steps of smaller fragments without spin. Its barriers differed from our DFT code's by a mean 0.004 eV (0.6% of their mean size), and by at most 0.03."], "outcome": "The top is a saddle that was converged on DFT's forces, with a negative curvature along its mode. DFT relaxations from its two sides gave the structures before and after it. Those could stop at 0.05 eV/Å, so either may be a shelf and no true minimum.", "top_above_the_reactants_eV": {"rev-vdW-DF2": 1.76, "r²SCAN+rVV10": 1.87, "optB88-vdW": 1.78, "RPBE": 1.78, "range": "0.11 eV, 6% of their mean size (0.11 eV without RPBE)"}, "reaction_energy_eV": {"rev-vdW-DF2": 0.42, "r²SCAN+rVV10": 0.24, "optB88-vdW": 0.39, "RPBE": 0.43, "range": "0.19 eV, 51% of their mean size (0.18 eV without RPBE)", "signs": "agree"}, "rates": {"about": "By transition-state theory, at kT/h over the highest in free energy of the top and the two sides, with no tunnelling, diffusion or count of equivalent paths. Where two fragments meet, a constant is per site, and is to be multiplied by both coverages. The adsorbate's atoms vibrate harmonically on a rigid slab, with imaginary modes and those under 50 cm⁻¹ raised to that, which understates the entropy of what is loosely bound.", "°C": [200, 300, 400], "forward": {"rev-vdW-DF2_zero_point_change_to_the_top_eV": -0.15, "rev-vdW-DF2_prefactor_over_the_top_at_300_°C_per_s": "1.4e+13", "log10_rate_constant_per_s": {"rev-vdW-DF2": [-4.0, -1.0, 1.2], "r²SCAN+rVV10": [-5.2, -1.9, 0.4], "optB88-vdW": [-4.2, -1.1, 1.0], "RPBE": [-4.2, -1.2, 1.0], "range": [1.2, 0.9, 0.8], "range_without_RPBE": [1.2, 0.9, 0.8]}}, "backward": {"rev-vdW-DF2_zero_point_change_to_the_top_eV": -0.08, "rev-vdW-DF2_prefactor_over_the_top_at_300_°C_per_s": "1.5e+13", "log10_rate_constant_per_s": {"rev-vdW-DF2": [-0.3, 2.1, 3.8], "r²SCAN+rVV10": [-3.3, -0.4, 1.7], "optB88-vdW": [-0.7, 1.8, 3.5], "RPBE": [-0.3, 2.1, 3.8], "range": [3.0, 2.5, 2.1], "range_without_RPBE": [3.0, 2.5, 2.1]}}}, "in_rev-vdW-DF2": {"apart": {"CH*": "C to 1 Ni and 3 Si", "C*": "C to 1 Ni and 3 Si", "H*": "H to 1 Si"}, "along_the_path": {"before": {"eV_against_the_top_on_the_structures_mesh": -1.47, "parting_C1–H2_Å": 1.1, "bonded": "C to 2 Ni and 2 Si"}, "top": {"eV_against_the_top_on_the_structures_mesh": 0.0, "parting_C1–H2_Å": 1.73, "bonded": "C to 2 Ni and 2 Si; H to 1 Si"}, "after": {"eV_against_the_top_on_the_structures_mesh": -0.45, "parting_C1–H2_Å": 2.9, "bonded": "C to 2 Ni and 2 Si; H to 1 Si"}}, "at_the_top": {"bonds_to_the_slab_Å": {"C1–Si(s)": [1.88, 1.88], "C1–Ni(s)": [2.21, 2.27], "H2–Si(s)": [1.62]}, "bader_charge_e": -1.97, "bader_charges_e": {"C1": -1.62, "H2": -0.35}, "work_function_eV": {"clean": 4.92, "with_it": 4.92}, "d_band_centre_of_the_bonded_atoms_when_clean_eV": -2.1, "largest_move_of_a_slab_atom_Å": 0.11, "wavenumbers_cm-1": "1031i 233 381 663 771 1471", "structure_Å": "C1 0.00 0.00 0.07; H2 1.30 -0.48 1.10; Ni(s) 1.56 0.73 -1.40; Si(s) -0.37 1.74 -0.54; Si(s) -0.65 -1.73 -0.28; Ni(s) -2.19 0.12 -0.25; Si(s) 2.52 -0.87 0.10"}}, "doubts": ["Some of these results are doubtful; see the notes after them."], "notes_on_the_results": {"doubts": ["C* moves distant atoms of the slab by up to 0.46 Å, so its energy may include a change of the face itself."]}, "run_times": ["a search for a fragment's poses with the learned potential PET-MAD (92 atoms): 188 s on 16 vCPUs (AMD EPYC).", "a search for a step's saddles with the learned potential PET-MAD (92 atoms): 401 s on 16 vCPUs (AMD EPYC).", "rev-vdW-DF2 search for a saddle and its ends in our DFT code, with the learned potential PET-MAD choosing the steps, 2 runs (92 atoms): 439 to 696 s each on 16 vCPUs (AMD EPYC).", "rev-vdW-DF2 relaxation of a slab in our DFT code (90 atoms): 40 s on 16 vCPUs (AMD EPYC).", "rev-vdW-DF2 single point on a slab in our DFT code, with a search for lower electronic states, 3 runs (90 to 92 atoms): 17 to 329 s each on 16 vCPUs (AMD EPYC).", "r²SCAN+rVV10 single point on a slab in our DFT code, with a search for lower electronic states, 2 runs (90 to 92 atoms): 106 to 145 s each on 16 vCPUs (AMD EPYC).", "optB88-vdW single point on a slab in our DFT code, with a search for lower electronic states, 2 runs (90 to 92 atoms): 37 to 62 s each on 16 vCPUs (AMD EPYC).", "RPBE single point on a slab in our DFT code, with a search for lower electronic states, 2 runs (90 to 92 atoms): 27 to 57 s each on 16 vCPUs (AMD EPYC).", "searches for saddles and their ends with a learned potential, and not DFT (92 atoms): 20 s on one shared H100.", "rev-vdW-DF2 force constants of an adsorbate by finite differences in our DFT code (92 atoms): 187 s on 16 vCPUs (AMD EPYC)."]}